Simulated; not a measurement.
{"formula": "CuAl2", "space_group": "I4/mcm", "property": "dilute substitutional solute", "of": {"solute": "Co"}, "method": {"name": "r²SCAN supercell, relaxed in a fixed cell and corrected for its strain", "program": "dft", "known_error": "In pure non-magnetic metals, plain r²SCAN missed 22 measured heats of solution by 0.13 eV on average and up to 0.5, 32 changes of volume by 0.6 Å³ and up to 3.8, with transition metals' the worst, and 18 bindings with a vacancy by 0.07 eV and up to 0.2, and all three heats at saturation were 0.3 to 0.7 eV too high; no compound was checked."}, "notes": ["One atom of Co took the place of one of Cu or Al in a supercell of 48 atoms that repeats every 9.6 Å, and the atoms were relaxed in the fixed cell. Each of two unlike sites was calculated.", "No site between the atoms was calculated. Each relaxation kept its starting symmetry, so a lower form with less would have been missed. Zero-point motion and the entropy of vibrations are left out.", "The remaining notes are on the crystal's structure and ground state.", "A real form can lie above another if it is made at high pressure or temperature. DFT can also misrank two forms, as r²SCAN puts rutile above anatase, and hcp Co above bcc."], "values": {"replaces": "Cu", "heat_of_solution_from_its_element_eV": -0.93, "chemical_potential_of_the_replaced_atom_for_that_heat_from_its_element_eV": -0.48, "heat_of_solution_at_saturation_eV": 0.74, "change_of_volume_Å3_per_solute_atom": -3.4}, "structure": {"cell": {"a": 5.997, "c": 4.805}, "sites": [["Cu", "4a", 0, 0, 0.25], ["Al", "8h", 0.1594, 0.6594, 0]], "relaxed_in": "r²SCAN", "starting_structure": "a measured one from the Crystallography Open Database"}, "ground_state": {"method": "r²SCAN", "program": "dft", "energy_above_hull_meV_per_atom": 52, "magnetic_order": "none"}, "notes_on_the_results": {"notes": ["Its heat of solution on Cu is −0.93 eV, counted from ferromagnetic fcc Co (space group Fm-3m, lower in r²SCAN than its usual form), so dissolving it gives off heat. That is for the growth of the host that favours the solute most, with a chemical potential, counted from the element at 0 K, of −0.48 eV for Cu, in equilibrium with elemental Al. It would be 0.82 eV on Al, in the growth that favours each. At saturation the heat on Cu is 0.74 eV, with chemical potentials, counted from the elements at 0 K, of −1.67 eV for Co and −0.48 eV for Cu, in equilibrium with solid Cu₂Al₃ from the Materials Project and solid CoCu₂Al₇ from the Materials Project. The higher that is, the less dissolves. r²SCAN puts the magnetic metal Co too low in energy beside many of its compounds, so a heat that is counted from it may be some tenths of an eV too high, above all where the solute loses its moment.", "Relaxing moves the nearest atoms: 2 Cu by 0.04 Å outwards on average; 8 Al by 0.08 Å inwards on average. By the cell's stress and the host's bulk modulus, each atom of Co would shrink the crystal by 3.4 Å³, or 23% of a mean atom's volume. The Co has next to no moment.", "The remaining notes are on the crystal's structure and ground state.", "The crystal lies 52 meV per atom above another structure of this formula, one from the Materials Project in space group Fm-3m."]}, "run_times": {"this_property": ["Choice of a supercell: 2 s on 16 vCPUs (Intel Xeon).", "r²SCAN single point, 3 runs (6 atoms, 12×12×12 k-mesh): 9 to 13 s each on 4 vCPUs, summing to 32 s.", "r²SCAN single point, 4 runs (48 atoms): from 40 s (3×3×3 k-mesh, spin-polarised) to 3.1 min (6×6×6 k-mesh, spin-polarised) on 16 vCPUs (AMD EPYC), summing to 5.4 min.", "r²SCAN relaxation in a fixed cell, 5 runs (48 atoms, 3×3×3 k-mesh): from 19 s (5 steps) to 59 s (spin-polarised, 4 steps) on 16 vCPUs (AMD EPYC), summing to 2.5 min.", "Together these used 2.2 vCPU-hours.", "Its runs, timed or not, include those on the perfect crystal, but not any shared ones behind its elements' energies and its competing phases."]}}